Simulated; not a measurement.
{"formula": "CH3N4NaO2", "space_group": "P2_1/c", "property": "Bader charges", "method": {"name": "r²SCAN+rVV10, with Bader's analysis of the density", "program": "our DFT code", "known_error": "In our tests on over 100 crystals, our DFT code's and VASP's mean charges of an element differed by 0.01 e in the median, and by about 0.3 e at most, in perchlorates, where our DFT code's match a calculation with all the electrons."}, "notes": ["Sites are numbered by element in the order of the structure's list, and are given only where an element's atoms differ by 0.05 e or more.", "A Bader charge is not an oxidation state: in a salt it's usually smaller, and in an alloy it also counts how the atoms share the space.", "Our own script averages the atoms' charges, and gives any maximum of the density on a bond between two like atoms of a non-metal or metalloid to those atoms.", "The remaining notes are on the crystal's structure and ground state.", "The gap in r²SCAN+rVV10 is typically 20 to 30% too narrow, by our tests."], "caution": "The crystal's structure or ground state is in some doubt; see the notes after the results.", "values": {"mean_charges_e": {"Na": 0.89, "C": 1.86, "O": -1.3, "N": -0.48, "H": 0.59}, "charges_of_unlike_sites_e": {"O1": -1.33, "O2": -1.27, "N1": -0.14, "N2": -0.87, "N3": -0.76, "N4": -0.17, "H1": 0.55, "H2": 0.61, "H3": 0.62}, "mean_basin_volumes_Å3": {"Na": 8.3, "C": 4.3, "O": 18.4, "N": 12.6, "H": 2.0}}, "structure": {"cell": {"a": 3.433, "b": 15.153, "c": 8.569, "beta": 107.64}, "sites": [["Na", "4e", 0.1402, 0.0735, 0.3713], ["C", "4e", 0.0534, 0.6364, 0.8155], ["O", "4e", 0.2093, 0.581, 0.9263], ["O", "4e", 0.4753, 0.0487, 0.1744], ["N", "4e", 0.0975, 0.2364, 0.3163], ["N", "4e", 0.1268, 0.7251, 0.8225], ["N", "4e", 0.2243, 0.1224, 0.8333], ["N", "4e", 0.3043, 0.2013, 0.9068], ["H", "4e", 0.3264, 0.7392, 0.4176], ["H", "4e", 0.3611, 0.0718, 0.0644], ["H", "4e", 0.5333, 0.5137, 0.6586]], "relaxed_in": "r²SCAN+rVV10", "starting_structure": "a measured one from the Crystallography Open Database"}, "ground_state": {"method": "r²SCAN+rVV10", "program": "our DFT code", "energy_above_hull_meV_per_atom": 175, "magnetic_order": "none"}, "notes_on_the_results": {"notes": ["The remaining notes are on the crystal's structure and ground state.", "Its volume ends 5% smaller than in the measured structure from which it began."]}, "run_times": {"this_property": ["Our DFT code, r²SCAN+rVV10 single point with Bader charges (44 atoms, 96 k-points): 32 s on 16 vCPUs (AMD EPYC)."]}}